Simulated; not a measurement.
{"formula": "CrPS", "space_group": "P2_13", "property": "Bader charges", "method": {"name": "r²SCAN, with Bader's analysis of the density", "program": "our DFT code", "known_error": "In our tests on over 100 crystals, our DFT code's and VASP's mean charges of an element differed by 0.01 e in the median, and by about 0.3 e at most, in perchlorates, where our DFT code's match a calculation with all the electrons."}, "notes": ["A Bader charge is not an oxidation state: in a salt it's usually smaller, and in an alloy it also counts how the atoms share the space.", "Our own script averages the atoms' charges, and gives any maximum of the density on a bond between two like atoms of a non-metal or metalloid to those atoms.", "The remaining notes are on the crystal's structure and ground state.", "r²SCAN can choose the wrong magnetic order, or give one to a crystal that really has none."], "caution": "The crystal's structure or ground state is in some doubt; see the notes after the results.", "structure": {"cell": {"a": 5.815}, "sites": [["Cr", "4a", 0.0014, 0.0014, 0.0014], ["P", "4a", 0.6078, 0.6078, 0.6078], ["S", "4a", 0.3942, 0.3942, 0.3942]], "relaxed_in": "r²SCAN", "starting_structure": "a calculated one from the Alexandria database"}, "values": {"mean_charges_e": {"Cr": 1.23, "P": -0.33, "S": -0.9}, "mean_basin_volumes_Å3": {"Cr": 10.4, "P": 18.8, "S": 20.0}}, "ground_state": {"method": "r²SCAN", "program": "our DFT code", "energy_above_hull_meV_per_atom": 76, "magnetic_order": "ferromagnetic"}, "notes_on_the_results": {"notes": ["The remaining notes are on the crystal's structure and ground state.", "Without a U, the gap in r²SCAN of a compound with moments on an open d shell can be several times too narrow."]}, "run_times": {"this_property": ["Our DFT code, r²SCAN single point with Bader charges (12 atoms, 250 k-points, spin-polarised): 38 s on 4 vCPUs (AMD EPYC)."]}}